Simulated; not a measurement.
{"formula": "YSiF7", "space_group": "P2_1/c", "property": "band gap", "method": {"name": "HSE06, without phonons or spin–orbit coupling, but for the values that name the coupling", "program": "dft"}, "values": {"band_gap_eV": 10.22, "gap_type": "direct", "valence_top_at": "Γ", "conduction_bottom_at": "Γ", "least_direct_gap_eV": 10.22, "band_gap_with_spin_orbit_eV": 10.22}, "structure": {"cell": {"a": 8.498, "b": 5.166, "c": 11.353, "beta": 118.56}, "sites": [["Y", "4e", 0.1901, 0.2384, 0.2622], ["Si", "4e", 0.2772, 0.7417, 0.0427], ["F", "4e", 0.0371, 0.622, 0.7207], ["F", "4e", 0.0516, 0.7357, 0.9549], ["F", "4e", 0.266, 0.5542, 0.1619], ["F", "4e", 0.2721, 0.0083, 0.1268], ["F", "4e", 0.2862, 0.0305, 0.4622], ["F", "4e", 0.2919, 0.5715, 0.4265], ["F", "4e", 0.4973, 0.2345, 0.3662]], "relaxed_in": "r²SCAN", "starting_structure": "a guess, made by putting other elements into another crystal's structure, and relaxing or resizing it with learned potentials"}, "ground_state": {"method": "r²SCAN", "program": "dft", "energy_above_hull_meV_per_atom": 0, "band_gap_eV": 8.65, "magnetic_order": "none"}, "notes_on_the_results": {"notes": ["Spin–orbit coupling doesn't change the gap in r²SCAN on this structure, and so is taken not to change HSE06's.", "The remaining notes are on the crystal's structure and ground state.", "An estimate puts this formula's other structure higher. It rests on a stored DFT result in the DFT code's r²SCAN+rVV10, shifted by a fit to the scale of the DFT code's r²SCAN. Only the shift depends on a structure that a learned potential relaxed."], "on_the_method": {"known_error": "In our tests on 19 halides to which it gave over 6 eV, HSE06 was 2 eV narrower than the measured gap on average."}}, "run_times": {"this_property": ["HSE06 single point with band energies (36 atoms, 12 k-points, bands at 6 k-points): 16 s on 16 vCPUs (AMD EPYC).", "r²SCAN+SOC single point with band energies (36 atoms, 24 k-points, with a search for the band edges over many further k-points): 24 s on 16 vCPUs (AMD EPYC).", "Together these used 11 vCPU-minutes.", "Of these, the runs added for a study of the band edges with spin–orbit coupling (methods run: r²SCAN+SOC) used 6.4 vCPU-minutes.", "A calculation may also rest on runs that weren't added for it."]}}